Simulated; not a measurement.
{"formula": "Rb2UI2Cl4", "space_group": "I4/mmm", "property": "relaxed structure and formation energy", "method": {"name": "r²SCAN+U (U = 1 eV on uranium)", "program": "dft", "known_error": "On oxides and halides of Ce and uranium in our tests, it missed measured formation enthalpies by 0.04 eV per atom on average."}, "notes": ["A learned potential took the relaxation's first steps, and DFT finished it. No distortion of lower symmetry was looked for, except any that an order of spins or orbitals brings, so the crystal may be unstable against one.", "The values with spin–orbit coupling rest on a further run, with no atom moved and the spins started along c. All the others leave it out.", "The hull is built from a list of measured and predicted phases of these elements, in the same method. Most of those were relaxed by a learned potential and then loosely by DFT, which in a few left the potential's cell as it was.", "The energies of the metals with a U, and of O₂, F₂ and Cl₂, each have a shift that is fitted to measured formation enthalpies.", "The formation energy is relative to bcc Rb, uranium's fitted energy, solid I₂ and Cl₂'s fitted energy.", "Our list of phases has no other structure of this formula, so none was compared.", "The moments on uranium are the spins alone, without the orbital moment, which opposes the spin and is usually as large or larger. The real moments on uranium, and their order, may be quite different, or they may vanish.", "Uranium has no stable isotope, so this crystal is radioactive.", "The formation energy isn't corrected for spin–orbit coupling.", "In our tests on UO₂, CeO₂ and CeF₃, the gap in r²SCAN+U was about 1 to 3 eV too narrow (against the measured gaps in Chen and Kaltsoyannis, J. Phys. Chem. C 126, 11426, 2022; Lukens et al., Chemical Science, 2023; and Itoh et al., Journal of Luminescence, 2009).", "With spin–orbit coupling a gap in r²SCAN+U is usually too narrow, so it needn't be nearer the real one than the gap without.", "r²SCAN+U can choose the wrong magnetic order, or give one to a crystal that really has none."], "caution": "Some of these results are doubtful; see the notes after them.", "values": {"formation_energy_eV_per_atom": -1.949, "energy_above_hull_meV_per_atom": 15, "band_gap_eV": 1.8, "gap_is_direct": false, "least_direct_gap_eV": 1.82, "density_g_per_cm3": 3.91, "volume_Å3_per_atom": 37.95, "magnetic_order": "ferromagnetic", "kind_of_order_is_decided_in_this_method": false, "net_moment_μB_per_formula_unit": 2.0, "band_gap_with_spin_orbit_eV": 1.67, "dimensions_of_bonding": 3, "is_polar": false, "nearest_neighbours_Å": {"U–Cl": 2.6, "U–I": 3.07, "Rb–I": 3.84}, "neighbours": {"Rb": "4 I at 3.84 Å and 8 Cl at 3.98 Å [RbI₄Cl₈ cuboctahedron]", "U": "4 Cl at 2.60 Å and 2 I at 3.07 Å [UCl₄I₂ octahedron]", "I": "1 U at 3.07 Å and 4 Rb at 3.84 Å", "Cl": "1 U at 2.60 Å and 4 Rb at 3.98 Å"}, "lowest_mixture_of_other_formulas": [{"formula": "Rb2UCl6", "space_group": "P-3m1", "share_of_atoms": 0.667, "formation_energy_eV_per_atom": -2.231, "structure_is_by_analogy": true}, {"formula": "Rb2UI6", "space_group": "P2_1/c", "share_of_atoms": 0.333, "formation_energy_eV_per_atom": -1.43, "structure_is_from": "Alexandria"}], "energy_above_that_mixture_meV_per_atom": 15}, "structure": {"cell": {"a": 7.665, "c": 11.626}, "sites": [["Rb", "4d", 0, 0.5, 0.25], ["U", "2a", 0, 0, 0], ["I", "4e", 0, 0, 0.264], ["Cl", "8h", 0.2398, 0.2398, 0]], "relaxed_in": "r²SCAN+U (U = 1 eV on uranium)", "before_relaxation": {"source": "a calculated one from the Alexandria database", "space_group": "I4/mmm", "cell": {"a": 7.818, "c": 11.712}, "sites": [["Rb", "4d", 0, 0.5, 0.25], ["U", "2a", 0, 0, 0], ["I", "4e", 0, 0, 0.2616], ["Cl", "8h", 0.235, 0.235, 0]]}}, "notes_on_the_results": {"notes": ["The magnetic order is undecided, since the lowest states are too close to rank with confidence. The spins lie 7.7 Å or more apart and hardly couple, so they would be paramagnetic at all but the lowest temperatures.", "Occupations of the f shells' natural orbitals, out of 1 for each spin, with U = 1 eV on uranium: U, majority 1.00 × 2, 0.15 × 2, 0.08, 0.06, 0.00 and minority 0.10 × 2, 0.09, 0.04, 0.03 × 2, 0.00. These 5f orbitals are found without spin–orbit coupling, which would mix them, so the real states are combinations of them.", "The electrons with a U may settle in several states, and this is the lowest that a search found in this cell.", "The band gap is indirect, from Γ to the zone-boundary point k = (0.5, 0.5, 0.5). Both edges of the gap belong to the majority spin. The least direct gap within one spin lies at Γ. Here k is in the reciprocal axes of the conventional cell."]}, "run_times": {"relaxation_and_ground_state": ["The learned potential PET-OMat, first guess at the structure, which DFT may not use (9 atoms): 5 s on 4 vCPUs (AMD EPYC).", "r²SCAN+U single point, 14 runs: from 6 s (9 atoms, 16 k-points, light settings) to 53 s (9 atoms, 3×3×3 k-mesh, spin-polarised) on 4 vCPUs (AMD EPYC), summing to 4.8 min.", "r²SCAN+U search for the lowest filling of the orbitals, 2 runs (9 atoms, 2×2×2 k-mesh, spin-polarised, light settings): 5 s to 2.0 min each on 4 vCPUs (AMD EPYC).", "r²SCAN+U relaxation (9 atoms, 3×3×3 k-mesh, spin-polarised, 9 steps): 2.2 min on 4 vCPUs (Intel Xeon).", "r²SCAN+U relaxation, 3 runs (spin-polarised, 2 steps): from 19 s (9 atoms, 128 k-points) to 41 s (9 atoms, 5×5×5 k-mesh) on 16 vCPUs (AMD EPYC), summing to 95 s.", "r²SCAN+U single point with band energies, 2 runs (9 atoms, 128 k-points, spin-polarised): 20 s (bands at 19 k-points) and 25 s (bands at 42 k-points) on 16 vCPUs (Intel Xeon).", "r²SCAN+U single point with band energies (9 atoms, 16 k-points, bands at 11 k-points, spin-polarised): 15 s on 4 vCPUs (AMD EPYC).", "r²SCAN+U+SOC single point with band energies, 2 runs (9 atoms, 16 k-points): 28 s (bands at 11 k-points) and 1.7 min (with a search for the band edges over many further k-points) on 16 vCPUs (AMD EPYC).", "Together these used 1.8 vCPU-hours."]}}